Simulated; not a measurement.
{"formula": "CdZnO2", "space_group": "Cmc2_1", "property": "spin–orbit splittings at the band edges", "method": {"name": "r²SCAN with spin–orbit coupling", "program": "dft", "known_error": "In our tests on 11 semiconductors with no atom heavier than tellurium, r²SCAN's split-off energies were typically 5% under the measured ones (in Carrier and Wei, arXiv:cond-mat/0403409), while its gaps are usually too narrow, and its spin splittings have had only one test against measurement (Sakano et al., arXiv:1205.3005)."}, "notes": ["The bands, and so the gap, were made self-consistent with spin–orbit coupling, with no atom moved.", "Coordinates of k are in the reciprocal axes of the conventional cell.", "The remaining notes are on the crystal's structure and ground state.", "The gap of an oxide of Zn, Cd, In or tetravalent Sn in r²SCAN is often half the real one."], "caution": "Some of these results are doubtful; see the notes after them.", "structure": {"cell": {"a": 3.14, "b": 12.606, "c": 5.212}, "sites": [["Cd", "4a", 0, 0.0574, 0], ["Zn", "4a", 0, 0.3102, 0.0105], ["O", "4a", 0, 0.1972, 0.7433], ["O", "4a", 0, 0.4431, 0.8145]], "relaxed_in": "r²SCAN", "starting_structure": "a calculated one from the Alexandria database"}, "values": {"r²SCAN_gap_without_the_coupling_eV": 0.35, "r²SCAN_gap_with_the_coupling_eV": 0.35, "valence_top_at": "zone-boundary point k = (0, 1, 0)", "conduction_bottom_at": "Γ", "valence_spin_splitting_meV": 0, "valence_spin_splitting_coefficient_α_eV_Å": "under 0.05", "conduction_spin_splitting_meV": 0, "conduction_spin_splitting_coefficient_α_eV_Å": 0.06}, "ground_state": {"method": "r²SCAN", "program": "dft", "energy_above_hull_meV_per_atom": 70, "magnetic_order": "none"}, "notes_on_the_results": {"notes": ["r²SCAN's gap with the coupling, 0.35 eV, is well under HSE06's with spin–orbit coupling, 1.35, which can make the spin splittings many times too large.", "Without the coupling, neither edge is a threefold level that lies clear of the other bands, so no split-off energy is given.", "Spins at the valence edge: the band's two branches lie within 1 meV of each other. Near the zone-boundary point k = (0, 1, 0) they have no splitting that is linear in k, or one with a coefficient under 0.05 eV Å. The fit gives about 0.041, which is too small to be resolved here.", "Spins at the conduction edge: the band's two branches lie within 1 meV of each other. Near Γ they part by 2αk, with a linear coefficient α of 0.06 eV Å along [1 0 0], 0.05 along [0 1 0], and next to nothing at right angles to both. The spins turn the opposite way to k as k goes round the point, in Dresselhaus's pattern. Their component along any one axis makes up at most 60% of their squared length, with each direction of k weighted by its splitting squared. Rashba's pattern makes up 1% of the spins' squared length, with the same weights.", "The remaining notes are on the crystal's structure and ground state.", "Another structure of this formula, one from Alexandria in space group Pna2_1, lies 29 meV per atom below the crystal."]}, "run_times": {"this_property": ["r²SCAN+SOC single point with band energies (8 atoms, 160 k-points, with a search for the band edges over many further k-points): 19 s on 16 vCPUs (AMD EPYC)."]}}